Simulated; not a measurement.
{"formula": "Cs2LiSbBr6", "space_group": "Fm-3m", "property": "effective masses", "method": {"name": "r²SCAN+rVV10 without spin–orbit coupling or phonons, as the bare bands' conductivity masses, averaged over each edge's carriers at 300 K", "program": "The DFT code and BoltzTraP2 26.3.1", "known_error": "In our tests against HSE06 with spin–orbit coupling, r²SCAN's mean masses were 8% off for the electrons of 12 semiconductors and 13% off for the holes of nine, which were mostly too light."}, "notes": ["The distance to the next band is the least at one k-point, among the states within 0.1 eV of the edge.", "Spin–orbit coupling on its heavy atoms can change the masses markedly.", "The remaining notes are on the crystal's structure and ground state.", "The gap of a halide in r²SCAN+rVV10 is typically 25 to 35% too narrow, by our tests."], "values": {"electron_mass_mₑ": 0.52, "electron_density_of_states_mass_mₑ": 1.4, "effective_density_of_conduction_states_at_300_K_per_cm3": 4.3e+19, "conduction_bottom_at": "L", "distance_to_the_next_conduction_band_eV": 0.91, "hole_mass_mₑ": 1.2, "hole_density_of_states_mass_mₑ": 4.5, "effective_density_of_valence_states_at_300_K_per_cm3": 2.4e+20, "valence_top_at": "X", "distance_to_the_next_valence_band_eV": 0.7}, "structure": {"cell": {"a": 10.984}, "sites": [["Cs", "8c", 0.25, 0.25, 0.25], ["Li", "4a", 0, 0, 0], ["Sb", "4b", 0.5, 0.5, 0.5], ["Br", "24e", 0.2463, 0, 0]], "relaxed_in": "r²SCAN+rVV10", "starting_structure": "a calculated one from the Materials Project"}, "ground_state": {"method": "r²SCAN+rVV10", "program": "dft", "energy_above_hull_meV_per_atom": 8, "magnetic_order": "none"}, "run_times": {"this_property": ["r²SCAN+rVV10 single point with band energies (10 atoms, 3×3×3 k-mesh, bands at 16 k-points): 11 s on 4 vCPUs (Intel Xeon).", "r²SCAN+rVV10 single point with band energies, 4 runs (10 atoms, 3×3×3 k-mesh): from 6 s (bands at 96 k-points) to 12 s (bands at 320 k-points) on 16 vCPUs (AMD EPYC), summing to 32 s.", "BoltzTraP2, band interpolation and Boltzmann transport (10 atoms, 4 bands, 314 irreducible k-points): 5 s on 4 vCPUs (AMD EPYC).", "Together these used 9.6 vCPU-minutes."]}}